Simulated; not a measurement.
{"material": "amorphous SiO₂/largely crystalline HfO₂ with an oxide layer of 50% Ca and 50% Zr", "family": "dipole layers between amorphous silica and largely crystalline hafnia", "design": {"dopant": "Zr", "codopant": "Ca", "share": 50}, "added_cations_1e14_per_cm2": {"Ca": 3.63, "Zr": 3.63}, "method": "Learned potentials made this structure. NEP89 quenched the two films, and PET-MAD relaxed them, and then, with every mass set to 25 u, melted the middle of the stack at 5000 K, held it at 3200 K for 4.5 ps, cooled it to 1400 K in 9 ps and then to 100 K, and relaxed it. r²SCAN at 500 eV (PAW, Γ point, dipole correction) then relaxed it for up to 12 steps, towards 0.12 eV/Å. Atoms tagged 0 stayed where the potentials put them, and those tagged 2 moved as one body. The undoped stacks' and crystalline oxides' values were calculated beforehand in the DFT code, with the same PAW files. A threshold shift is the vacuum step of a blank, which is the same stack with a layer of HfO₂, less this stack's.", "check_against_measurements": "This method missed its check: for six elements, differences between mean shifts were 0.32 V off, where 0.25 was allowed and predicting no change gives 0.44. That supports a large change's direction, and not its size. The other quantities are unchecked. No measured shift was compared for Ca. No measured shift was compared for Zr.", "limits": "There is no silicon channel, gate metal or fixed charge, and the layer was put at the interface by hand. The potentials have no explicit long-range electrostatics. PET-MAD's energies favour large dipoles more than r²SCAN's do, so it probably exaggerates differences between layers. The slab's free faces can set its gap. The melt's height is fixed by an assumed volume for each oxide, which the added thickness mostly repeats.", "note": "This is one small glass. Its step scatters from glass to glass by 0.6 to 1.2 V, depending on the layer, so only the mean of many is a prediction. A state's shares are as the DFT code divides it among the atoms, and another division would give other shares.", "zero_of_the_shifts": "The blank only adds HfO₂ to HfO₂, which should shift nothing, yet its vacuum step lies 0.26 ± 0.05 V from that of the stack with no layer, for an unknown cause. So the zero of these shifts is unsure by about that much, and those from the blank were mostly more negative than the measured ones.", "threshold_shift_of_all_cells_V": {"mean": -0.482, "standard_error": 0.075, "cells": 127, "mean_from_the_stack_with_no_layer": -0.213}, "r2SCAN": {"vacuum_step_hafnia_less_silica_eV": -0.863, "slab_gap_eV": 3.321, "highest_filled_state_shares": {"O": 0.93, "Si": 0.03, "Hf": 0.0, "Ca": 0.04, "Zr": 0.0}, "lowest_empty_state_shares": {"O": 0.35, "Si": 0.0, "Hf": 0.17, "Ca": 0.0, "Zr": 0.47}, "threshold_shift_V": -0.533, "largest_force_left_eV_per_angstrom": 0.097, "dopants": {"Ca": {"effective_coordination_number": 4.73, "oxygen_bond_angstrom": 2.354, "share_of_its_oxygens_on_Si": 0.74, "share_of_its_oxygens_on_Hf": 0.42}, "Zr": {"effective_coordination_number": 4.6, "oxygen_bond_angstrom": 2.061, "share_of_its_oxygens_on_Si": 0.4, "share_of_its_oxygens_on_Hf": 0.7}}, "Si_O_Si_bridges": 41, "oxygens_on_one_Si": 15, "O_O_bonds": 0}, "structure_from_the_learned_potentials": {"cell_angstrom": [10.5, 10.5, 29.0], "elements": "O O Si O Si O O O O O Si Si O O O O O O O Si O O Si O O O O O Si O O O O Si O Si O Si O O Si O O O Si O O O Si O Si Si Si Si Si O O O O O O O O O Si Si Si Si O Si O Si O O O Hf O O O O O O O Hf Hf O O O O O Hf Hf O O O O O O Hf Hf O O Hf O Hf O O Hf Hf O Hf Hf O O Hf O Hf O O Hf O O O O O O Hf O Hf O O Hf O O O Hf O Hf Hf O O Hf Hf O O O O Ca O Ca O O Ca O Zr O Zr Zr O Ca O O Zr O", "tags": "11101100100001111100010011001010101110101001101101000000001100000111111121221212111222211121221111211111122112211222122221212222112211121122211211111111111111111111", "positions_angstrom": [[5.363, 0.625, 14.675], [10.49, 3.909, 9.721], [2.103, 0.581, 9.614], [2.556, 7.418, 8.85], [4.426, 1.848, 14.041], [7.526, 2.393, 15.983], [2.048, 0.667, 8.023], [3.734, 3.728, 6.089], [1.581, 9.572, 10.024], [0.396, 8.59, 7.805], [4.088, 7.032, 8.5], [5.14, 9.681, 6.97], [4.251, 5.845, 7.412], [2.758, 9.344, 15.879], [4.642, 3.265, 14.77], [7.449, 4.116, 12.728], [0.215, 7.397, 10.126], [0.644, 6.39, 12.569], [7.866, 5.01, 7.7], [4.957, 4.532, 6.774], [5.914, 10.472, 8.172], [8.137, 0.039, 9.63], [1.022, 4.642, 8.663], [4.654, 8.32, 7.71], [6.215, 1.671, 10.424], [6.426, 8.768, 10.266], [7.579, 8.41, 8.001], [7.849, 2.363, 8.44], [9.598, 10.35, 15.892], [9.134, 9.117, 5.928], [2.226, 8.311, 13.641], [1.551, 3.405, 7.751], [7.144, 4.295, 10.072], [1.189, 8.236, 9.153], [8.949, 9.84, 17.306], [10.03, 6.98, 11.563], [1.157, 7.06, 15.519], [7.139, 3.821, 8.52], [4.652, 1.72, 12.464], [9.204, 5.132, 5.557], [2.841, 4.378, 10.967], [6.347, 9.361, 5.895], [3.873, 10.435, 6.297], [2.305, 5.067, 9.588], [1.539, 8.572, 15.11], [7.524, 7.031, 5.814], [6.737, 6.422, 11.614], [4.128, 3.437, 10.566], [2.306, 0.413, 6.439], [3.583, 0.895, 10.208], [7.704, 5.474, 6.152], [7.001, 9.549, 8.995], [0.225, 5.644, 5.945], [2.143, 3.384, 6.209], [7.676, 8.526, 6.376], [5.615, 3.677, 7.991], [6.231, 4.824, 5.745], [2.024, 1.841, 5.706], [4.813, 6.785, 9.916], [8.972, 2.132, 10.788], [0.423, 7.21, 5.489], [0.58, 5.734, 7.539], [1.295, 9.807, 5.774], [1.266, 4.502, 5.38], [0.193, 8.676, 6.214], [5.704, 7.537, 11.046], [7.61, 5.057, 11.419], [7.772, 1.637, 9.881], [9.085, 5.686, 11.296], [0.204, 2.733, 11.001], [0.881, 1.439, 10.175], [4.668, 1.949, 10.863], [9.186, 7.032, 21.785], [3.97, 5.536, 19.946], [7.437, 9.785, 23.558], [5.689, 8.496, 23.179], [8.243, 10.26, 14.943], [2.191, 4.512, 21.595], [1.905, 0.276, 17.949], [3.94, 2.102, 23.617], [9.522, 6.563, 17.458], [7.196, 4.928, 16.907], [1.734, 3.028, 19.303], [9.193, 3.254, 23.183], [0.438, 0.668, 22.084], [5.694, 4.504, 21.598], [0.442, 2.102, 23.612], [0.161, 9.402, 15.099], [0.426, 0.572, 19.927], [3.971, 0.67, 19.978], [9.187, 8.497, 23.177], [9.077, 10.187, 19.366], [3.934, 9.786, 23.553], [7.438, 7.345, 23.605], [6.07, 9.927, 18.148], [1.751, 4.622, 14.794], [9.48, 4.49, 14.985], [3.69, 8.508, 19.441], [7.438, 5.913, 22.079], [1.977, 9.528, 19.542], [7.303, 0.564, 20.024], [4.737, 4.849, 17.4], [8.122, 3.236, 17.637], [2.241, 2.583, 16.638], [2.088, 4.887, 19.439], [3.936, 7.347, 23.605], [3.938, 4.542, 23.551], [5.79, 5.082, 19.172], [5.604, 1.27, 19.136], [0.434, 9.788, 23.549], [3.937, 5.916, 22.079], [5.741, 6.473, 16.254], [7.562, 5.789, 19.9], [7.442, 2.1, 23.62], [3.939, 0.668, 22.091], [0.44, 4.543, 23.546], [3.347, 4.318, 16.088], [5.692, 9.755, 21.6], [2.189, 7.035, 21.781], [5.693, 3.251, 23.185], [2.191, 1.783, 21.797], [0.176, 8.57, 19.364], [5.688, 7.029, 21.788], [2.941, 1.251, 14.414], [2.186, 9.758, 21.595], [9.191, 4.508, 21.595], [2.191, 3.254, 23.181], [5.692, 1.779, 21.804], [0.588, 1.975, 18.122], [6.92, 6.121, 14.67], [9.189, 1.783, 21.799], [7.44, 0.666, 22.092], [0.434, 5.875, 19.953], [4.012, 6.139, 15.213], [1.966, 5.217, 17.44], [2.187, 8.499, 23.174], [0.015, 1.944, 12.49], [3.123, 0.794, 16.458], [0.438, 5.918, 22.073], [7.443, 4.541, 23.553], [9.182, 9.758, 21.598], [9.264, 6.955, 19.332], [0.193, 5.433, 16.362], [0.439, 7.347, 23.601], [9.085, 1.656, 18.533], [1.63, 3.506, 11.602], [6.451, 3.136, 18.943], [0.788, 2.57, 14.372], [7.909, 8.455, 19.576], [7.423, 7.999, 13.538], [5.972, 8.569, 15.615], [4.9, 1.293, 17.194], [4.21, 9.243, 13.965], [10.1, 3.781, 17.536], [5.707, 8.573, 19.552], [10.41, 1.24, 16.102], [2.283, 6.212, 13.597], [6.59, 10.416, 16.144], [9.254, 8.278, 12.154], [9.939, 10.458, 11.5], [5.231, 8.201, 12.419], [3.316, 5.441, 12.089], [7.577, 4.208, 14.732], [5.825, 7.022, 18.271]]}, "structure_after_r2SCAN": {"cell_angstrom": [10.5, 10.5, 29.0], "elements": "O O Si O Si O O O O O Si Si O O O O O O O Si O O Si O O O O O Si O O O O Si O Si O Si O O Si O O O Si O O O Si O Si Si Si Si Si O O O O O O O O O Si Si Si Si O Si O Si O O O Hf O O O O O O O Hf Hf O O O O O Hf Hf O O O O O O Hf Hf O O Hf O Hf O O Hf Hf O Hf Hf O O Hf O Hf O O Hf O O O O O O Hf O Hf O O Hf O O O Hf O Hf Hf O O Hf Hf O O O O Ca O Ca O O Ca O Zr O Zr Zr O Ca O O Zr O", "tags": "11101100100001111100010011001010101110101001101101000000001100000111111121221212111222211121221111211111122112211222122221212222112211121122211211111111111111111111", "positions_angstrom": [[5.366, 0.896, 14.673], [10.487, 3.913, 9.718], [2.116, 0.58, 9.612], [2.556, 7.418, 8.85], [4.467, 2.094, 13.954], [7.554, 2.684, 15.963], [2.048, 0.667, 8.023], [3.734, 3.728, 6.089], [1.605, 9.57, 10.024], [0.396, 8.59, 7.805], [4.088, 7.032, 8.5], [5.14, 9.681, 6.97], [4.251, 5.845, 7.412], [2.806, 9.639, 15.743], [4.676, 3.543, 14.614], [7.418, 4.176, 12.689], [0.183, 7.403, 10.084], [0.708, 6.542, 12.524], [7.866, 5.01, 7.7], [4.957, 4.532, 6.774], [5.914, 10.472, 8.172], [8.139, 0.033, 9.627], [1.022, 4.642, 8.663], [4.654, 8.32, 7.71], [6.222, 1.699, 10.375], [6.392, 8.806, 10.276], [7.579, 8.41, 8.001], [7.849, 2.363, 8.44], [9.587, 10.713, 15.682], [9.134, 9.117, 5.928], [2.232, 8.635, 13.496], [1.551, 3.405, 7.751], [7.157, 4.338, 10.059], [1.189, 8.236, 9.153], [8.768, 10.273, 17.062], [10.036, 7.037, 11.546], [1.215, 7.371, 15.387], [7.139, 3.821, 8.52], [4.721, 1.776, 12.404], [9.204, 5.132, 5.557], [2.842, 4.424, 10.965], [6.347, 9.361, 5.895], [3.873, 10.435, 6.297], [2.295, 5.082, 9.578], [1.572, 8.885, 14.981], [7.524, 7.031, 5.814], [6.757, 6.499, 11.586], [4.113, 3.472, 10.533], [2.306, 0.413, 6.439], [3.606, 0.907, 10.185], [7.704, 5.474, 6.152], [7.001, 9.549, 8.995], [0.225, 5.644, 5.945], [2.143, 3.384, 6.209], [7.676, 8.526, 6.376], [5.615, 3.677, 7.991], [6.231, 4.824, 5.745], [2.024, 1.841, 5.706], [4.827, 6.77, 9.897], [8.984, 2.128, 10.774], [0.423, 7.21, 5.489], [0.58, 5.734, 7.539], [1.295, 9.807, 5.774], [1.266, 4.502, 5.38], [0.193, 8.676, 6.214], [5.667, 7.558, 11.033], [7.614, 5.122, 11.395], [7.787, 1.628, 9.871], [9.108, 5.719, 11.327], [0.218, 2.758, 10.99], [0.921, 1.452, 10.205], [4.68, 1.993, 10.803], [9.178, 7.42, 21.61], [3.969, 5.904, 19.774], [7.428, 10.173, 23.384], [5.681, 8.884, 23.004], [8.28, 10.602, 14.672], [2.182, 4.9, 21.42], [1.905, 0.602, 17.773], [3.932, 2.49, 23.442], [9.543, 6.918, 17.258], [7.21, 5.253, 16.86], [1.791, 3.389, 19.13], [9.184, 3.642, 23.008], [0.43, 1.056, 21.909], [5.686, 4.892, 21.423], [0.434, 2.49, 23.437], [0.18, 9.703, 15.007], [0.449, 0.941, 19.764], [3.933, 1.056, 19.817], [9.179, 8.885, 23.002], [9.075, 10.551, 19.204], [3.925, 10.174, 23.378], [7.429, 7.733, 23.43], [6.029, 10.258, 18.0], [1.789, 4.938, 14.676], [9.489, 4.771, 14.861], [3.684, 8.878, 19.287], [7.43, 6.301, 21.904], [1.976, 9.891, 19.376], [7.311, 0.918, 19.849], [4.75, 5.142, 17.268], [8.152, 3.58, 17.588], [2.258, 2.881, 16.475], [2.093, 5.257, 19.279], [3.927, 7.735, 23.43], [3.93, 4.93, 23.376], [5.803, 5.41, 19.032], [5.587, 1.62, 19.0], [0.425, 10.176, 23.374], [3.928, 6.304, 21.904], [5.762, 6.757, 16.119], [7.562, 6.17, 19.735], [7.434, 2.488, 23.445], [3.93, 1.056, 21.916], [0.432, 4.931, 23.371], [3.369, 4.6, 15.968], [5.684, 10.143, 21.425], [2.18, 7.423, 21.606], [5.684, 3.639, 23.01], [2.183, 2.171, 21.622], [0.148, 8.962, 19.144], [5.68, 7.417, 21.614], [2.965, 1.531, 14.295], [2.177, 10.146, 21.42], [9.182, 4.896, 21.42], [2.183, 3.642, 23.006], [5.683, 2.167, 21.628], [0.636, 2.323, 17.972], [6.932, 6.32, 14.562], [9.18, 2.171, 21.624], [7.431, 1.054, 21.917], [0.435, 6.26, 19.775], [4.041, 6.422, 15.073], [1.994, 5.54, 17.278], [2.179, 8.887, 22.999], [0.006, 2.015, 12.486], [3.177, 1.097, 16.334], [0.429, 6.306, 21.898], [7.434, 4.929, 23.378], [9.174, 10.146, 21.423], [9.269, 7.314, 19.13], [0.218, 5.745, 16.199], [0.43, 7.735, 23.426], [9.135, 1.997, 18.408], [1.633, 3.556, 11.614], [6.472, 3.472, 18.866], [0.86, 2.886, 14.224], [7.916, 8.819, 19.367], [7.415, 8.171, 13.439], [6.078, 8.823, 15.472], [4.888, 1.697, 17.11], [4.236, 9.562, 13.803], [10.132, 4.129, 17.418], [5.71, 8.891, 19.392], [10.415, 1.574, 15.944], [2.396, 6.505, 13.498], [6.706, 10.668, 16.04], [9.257, 8.34, 12.118], [9.962, 10.524, 11.604], [5.113, 8.207, 12.382], [3.336, 5.518, 12.04], [7.59, 4.41, 14.663], [5.816, 7.354, 18.119]]}, "run_times": ["melt and quench of 2 cells with the learned potential PET-MAD, 64 runs (164 atoms): 1,963 to 5,732 s each on 4 vCPUs (AMD EPYC, Intel Xeon).", "r²SCAN relaxation, 127 runs (164 atoms): 104 to 916 s each on 16 vCPUs (AMD EPYC, Intel Xeon).", "HSE06 single point, 4 runs (164 atoms): 477 to 692 s each on 16 vCPUs (AMD EPYC, Intel Xeon)."]}